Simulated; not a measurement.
{"material": "C2/m TaSb₂(10-1) on P2₁/m TaSe₃(10-2)", "family": "joints between two conductors", "design": {"substrate": "TaSe3", "film": "TaSb2", "fit": 1}, "method": "One abrupt interface between two stoichiometric slabs in vacuum, at 0 K, with the film strained to the substrate. Indices are on the axes of each space group's standard setting. Each crystal was relaxed beforehand in r²SCAN+rVV10 in VASP. The learned potential PET-MAD ranked its faces and endings, and with D3 chose the arrangement, and but for magnetic metals and some other magnets set the film's thinning and inner displacements and each slab's far face, which DFT holds as they are. r²SCAN+rVV10 in our DFT code (PAW, 480 eV, dipole correction) relaxed up to 6 Å on each side of the interface, and the same atoms of each slab alone, for up to three pairs of endings. The values are those of the pair with the highest work of separation less the cost of its two cuts, which is the potential's less what the bare slabs gain in DFT.", "check_against_measurements": {"summary": "The works were compared with published values for 30 pairs. The 6 pairs of solid elements, whose values rest on estimated surface energies, were 0.27 J/m² off (root mean square), but the 24 of a metal on a carbide, nitride or boride, mostly measured as liquid drops and then raised by 28% (the median by which the solid metals' calculated surface energies exceed their liquids' measured surface tensions), were 1.3 J/m² too high on average, and their differences hardly beat predicting none (1.15 against 1.26 J/m²). The work functions of 41 faces, nearly all of elements, were 0.31 eV off, and 0.11 eV too low on average. Works between other compounds, and the distance, are unchecked. About a fifth of the library was added after this comparison: most of its magnets, ordered alloys and semimetals, every crystal of over 24 atoms, and those with Pr, Nd or a noble gas.", "properties": {"work of separation": {"bar": "missed, with an error in a change of 1.18 J/m², against a bar of 0.45 and 1.44 for predicting no change", "least_change_taken_as_resolved": "1.45 J/m²"}, "contact potential": {"bar": "missed, with an error in a change of 0.41 eV, against a bar of 0.30 and 0.82 for predicting no change", "least_change_taken_as_resolved": "0.45 eV"}}}, "warnings": ["Nothing tests how far the two crystals would react in time, or whether this interface could be grown. Other faces, endings or oxygen contents can give very different values."], "caution": "Some of these results are doubtful; see the notes after them.", "substrate": {"formula": "TaSe3", "space_group": "P2_1/m", "lattice_lengths_A": [9.876, 3.516, 10.539], "face": "(10-2)", "cells_in_the_ending": 1, "outer_planes_before_relaxing": "Se, Se₂ at 1.3 Å, Ta at 1.9 Å, TaSe at 2.6 Å (the cut goes through a plane of TaSe₂, and leaves it partly filled, with Se)", "on_the_relaxed_bare_face": "each element's outermost atom lies at a depth of 0.0 Å for Se and 1.9 Å for Ta", "bare_work_function_eV": 5.37}, "film": {"formula": "TaSb2", "space_group": "C2/m", "lattice_lengths_A": [10.245, 3.672, 8.328], "face": "(10-1)", "cells_in_the_ending": 1, "outer_planes_before_relaxing": "Sb, Sb at 0.7 Å, Ta at 1.3 Å, Ta at 1.9 Å", "on_the_relaxed_bare_face": "each element's outermost atom lies at a depth of 0.0 Å for Sb and 1.4 Å for Ta", "note": "The lattice lengths are the unstrained crystal's, and the bare levels the strained film's.", "bare_work_function_eV": 4.87}, "fit": "2 cells of TaSb₂(10-1) on 1 of TaSe₃(10-2), with [010] along [010], in 68.7 Å² and 84 atoms; the film is strained by +4.3% and −4.2% in the plane and +0.2% along its normal", "values": {"work_of_separation_J_per_m2": 0.3, "shortest_distance_across_A": 2.92, "contact_potential_eV": -0.51}, "standard_errors": {}, "definitions": {"work_of_separation_J_per_m2": "The energy to part the interface into two relaxed slabs, with the film still strained.", "shortest_distance_across_A": "The shortest distance between an atom of the substrate and one of the film.", "contact_potential_eV": "The film's work function less the substrate's, on the bare faces that join."}, "search": ["the learned potential PET-MAD, with D3's dispersion, relaxed 32 placings, and has a work of separation of 0.41 J/m² for this one", "TaSe₃ ends, before relaxing and in one cell of its face, in Se, Se₂ at 1.3 Å, Ta at 1.9 Å, TaSe at 2.6 Å (the cut goes through a plane of TaSe₂, and leaves it partly filled, with Se)", "TaSb₂ ends, before relaxing and in one cell of its face, in Sb, Sb at 0.7 Å, Ta at 1.3 Å, Ta at 1.9 Å"], "other_endings": [], "bonding": "shortest distance across 2.92 Å (Sb–Se, the film's atom first); contacts within 1.17 times their covalent radii and 0.7 Å of both atoms' shortest: Sb–Se 1.5 per nm² at 2.92 Å, Ta–Se 1.5 per nm² at 3.11 Å", "structure": {"cell_A": [[3.516, 0.0, 0.0], [0.0, 19.546, 0.0], [0.0, 0.0, 43.2]], "symbols": "Se Se Se Ta Se Ta Se Se Se Se Se Ta Se Ta Se Se Se Se Ta Se Ta Se Se Se Se Se Se Ta Se Ta Se Se Se Se Ta Se Ta Se Se Se Se Se Ta Se Ta Se Se Se Sb Sb Ta Ta Sb Sb Sb Sb Ta Ta Sb Sb Sb Sb Ta Ta Sb Sb Sb Sb Ta Ta Sb Sb Sb Sb Ta Ta Sb Sb Sb Sb Ta Ta Sb Sb", "substrate_atoms": 48, "positions_from_the_learned_potential_A": [[2.64, 12.66, 6.66], [0.88, 15.17, 7.89], [2.64, 10.56, 8.09], [0.88, 12.5, 8.59], [0.88, 18.19, 8.94], [2.64, 16.39, 9.46], [2.64, 8.48, 9.83], [2.64, 13.71, 10.16], [0.88, 11.16, 10.98], [0.88, 16.37, 11.42], [2.64, 1.48, 11.73], [0.88, 8.43, 11.78], [2.64, 6.45, 11.87], [2.64, 12.39, 12.56], [0.88, 3.98, 12.93], [0.88, 14.33, 13.03], [2.64, 18.98, 13.17], [2.64, 9.74, 13.26], [0.88, 1.35, 13.68], [0.88, 7.27, 14.36], [2.64, 5.29, 14.43], [0.88, 12.18, 14.47], [2.64, 16.94, 14.92], [2.64, 2.59, 15.24], [0.88, 0.05, 16.09], [0.88, 5.24, 16.4], [2.64, 10.0, 16.86], [0.88, 16.89, 16.89], [2.64, 14.91, 16.96], [2.64, 1.27, 17.64], [0.88, 12.47, 18.03], [0.88, 3.2, 18.14], [2.64, 7.92, 18.29], [2.63, 18.2, 18.4], [0.88, 9.85, 18.79], [0.88, 15.73, 19.5], [2.64, 13.75, 19.52], [0.88, 1.14, 19.59], [2.63, 5.85, 19.99], [2.64, 11.09, 20.34], [0.88, 8.58, 21.21], [0.88, 13.81, 21.51], [0.88, 5.88, 21.92], [2.63, 4.07, 22.52], [2.64, 9.85, 22.78], [0.88, 11.81, 23.04], [2.63, 7.21, 23.42], [0.88, 9.74, 24.85], [2.63, 0.45, 36.54], [2.63, 16.08, 36.01], [0.87, 18.11, 35.06], [0.87, 1.63, 34.51], [2.63, 13.74, 34.24], [2.63, 19.37, 33.2], [0.87, 16.6, 32.62], [0.87, 2.77, 31.9], [2.63, 14.7, 31.32], [2.63, 17.9, 30.63], [0.87, 0.54, 30.1], [0.87, 16.0, 29.39], [2.63, 13.21, 28.75], [2.63, 18.88, 27.77], [0.87, 1.65, 27.48], [0.87, 14.59, 26.95], [2.63, 16.61, 25.99], [2.63, 2.87, 25.51], [2.63, 10.22, 36.54], [2.63, 6.3, 36.01], [0.87, 8.33, 35.06], [0.87, 11.41, 34.51], [2.63, 3.97, 34.24], [2.63, 9.6, 33.2], [0.87, 6.82, 32.62], [0.87, 12.55, 31.9], [2.63, 4.93, 31.32], [2.63, 8.14, 30.63], [0.87, 10.36, 30.06], [0.87, 6.21, 29.39], [2.63, 3.44, 28.83], [2.63, 9.09, 27.86], [0.87, 11.31, 27.3], [0.87, 4.68, 26.96], [2.63, 6.7, 26.17], [2.63, 12.85, 25.59]], "relaxed_positions_A": [[2.64, 12.66, 6.66], [0.88, 15.17, 7.89], [2.64, 10.56, 8.09], [0.88, 12.5, 8.59], [0.88, 18.19, 8.94], [2.64, 16.39, 9.46], [2.64, 8.48, 9.83], [2.64, 13.71, 10.16], [0.88, 11.16, 10.98], [0.88, 16.37, 11.42], [2.64, 1.48, 11.73], [0.88, 8.43, 11.78], [2.64, 6.45, 11.87], [2.64, 12.39, 12.56], [0.88, 3.98, 12.93], [0.88, 14.33, 13.03], [2.64, 18.98, 13.17], [2.64, 9.74, 13.26], [0.88, 1.35, 13.68], [0.88, 7.27, 14.36], [2.64, 5.29, 14.43], [0.88, 12.18, 14.47], [2.64, 16.94, 14.92], [2.64, 2.59, 15.24], [0.88, 0.05, 16.09], [0.88, 5.24, 16.4], [2.64, 10.0, 16.86], [0.88, 16.89, 16.89], [2.64, 14.91, 16.96], [2.64, 1.28, 17.66], [0.88, 12.46, 18.02], [0.88, 3.21, 18.1], [2.64, 7.92, 18.25], [2.64, 18.18, 18.4], [0.88, 9.84, 18.78], [0.88, 15.71, 19.5], [2.64, 13.74, 19.51], [0.88, 1.08, 19.58], [2.64, 5.84, 19.96], [2.64, 11.07, 20.32], [0.88, 8.55, 21.2], [0.88, 13.77, 21.5], [0.88, 5.83, 21.87], [2.63, 4.07, 22.56], [2.64, 9.8, 22.76], [0.88, 11.75, 23.05], [2.64, 7.14, 23.38], [0.88, 9.62, 24.8], [2.63, 0.43, 36.64], [2.63, 16.06, 36.11], [0.87, 18.09, 35.16], [0.87, 1.62, 34.62], [2.63, 13.73, 34.34], [2.63, 19.36, 33.3], [0.87, 16.58, 32.72], [0.88, 2.76, 32.0], [2.63, 14.69, 31.42], [2.63, 17.88, 30.72], [0.87, 0.5, 30.2], [0.87, 15.95, 29.48], [2.63, 13.2, 28.84], [2.63, 18.8, 27.87], [0.87, 1.59, 27.59], [0.87, 14.52, 27.02], [2.63, 16.56, 26.0], [2.63, 2.74, 25.66], [2.63, 10.21, 36.64], [2.63, 6.29, 36.11], [0.87, 8.32, 35.16], [0.87, 11.39, 34.62], [2.63, 3.96, 34.34], [2.63, 9.59, 33.3], [0.87, 6.81, 32.72], [0.88, 12.53, 32.0], [2.63, 4.91, 31.42], [2.63, 8.11, 30.7], [0.87, 10.3, 30.13], [0.87, 6.16, 29.47], [2.63, 3.41, 28.94], [2.63, 9.06, 27.91], [0.87, 11.33, 27.39], [0.87, 4.57, 27.05], [2.63, 6.6, 26.24], [2.63, 12.79, 25.64]], "largest_force_eV_per_A": 0.055}, "notes_on_the_results": {"warnings": ["TaSb₂ has few states at its Fermi level, which its faces, strain or doping can therefore move, and it's calculated without spin–orbit coupling."]}, "run_times": ["structure search with the learned potential PET-MAD and D3 (84 atoms): 130 s on 16 vCPUs (Intel Xeon).", "r²SCAN+rVV10 relaxation of a slab in our DFT code, 3 runs (36 to 84 atoms): 90 to 586 s each on 16 vCPUs (AMD EPYC, Intel Xeon).", "r²SCAN+rVV10 single point of a slab in our DFT code (84 atoms): 199 s on 60 vCPUs (AMD EPYC).", "r²SCAN+rVV10 single point of a slab in our DFT code, 2 runs (36 to 48 atoms): 107 to 145 s each on 16 vCPUs (AMD EPYC)."]}